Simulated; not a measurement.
{"film": "amorphous In–Ga–Zn oxide (In:Ga:Zn = 1:2:1)", "defect": "one added O", "series": "Added O atoms in amorphous In–Ga–Zn oxide (In:Ga:Zn = 1:2:1), from site to site", "method": "Plane-wave PAW DFT in our DFT code, at the one k-point (¼, ¼, ¼) and at the film's own fixed lattice. r²SCAN found the structures, with the middle of a smooth cutoff at 330 eV in the searches and then at 540 eV. HSE06, DD-PBE0 and HISS are single points at those structures, at 510 eV. DD-PBE0 has 1/ε∞ = 0.287 of exact exchange, by the film's calculated ε∞, and HISS is a double range-separated hybrid. An even number of electrons was relaxed without spin, and then tested for a lower magnetic state in r²SCAN, but in the hybrids only at a peroxide's saddles with a narrow gap. \"HSE06, relaxed\" is no single point, but has each structure converged again in HSE06. At each charge DFT relaxed starting structures about the site. Where a first round of those gave a form of the wanted sort, with an even number of electrons, a learned potential proposed more. The lowest form of that sort was taken, which needn't be the lowest in the cell. Where hops were searched, it then settled, step by step, into any lower minimum that it reaches with its charge kept, either over less than 0.2 eV or, if that minimum is no hop away, by a way no higher than its lowest hop. The film wasn't annealed about it. At −2 the added O is an oxide ion like the rest, and is taken to be the one that is left over when all O are matched to the perfect film's sites by the least movement. At 0 two O are bonded, as a peroxide. The first starts lay within about 3.5 Å of the chosen O, and were followed wherever they relaxed to. The charge −1, which has one hole within 4.2 Å of the added O, was searched from their forms. A single hole counts as trapped if two atoms have at least 0.45 of its spin in r²SCAN, by Hirshfeld's moments. r²SCAN tends to spread a hole, and to distort the film too little about it. It may find none where a hybrid would, and the hybrids' single points may bind one too weakly. That, or a missed form, would make the correlation energy U too low. So a hole was also relaxed in HSE06 directly, with the metals pushed back from one O near the defect, and the spin set there. It began from r²SCAN's lowest minimum, or from the form with no hole, and r²SCAN's starts may include its result. In \"HSE06, relaxed\", levels and comparisons between sites take the lower of the two forms, unless that hole went over 4.2 Å away. Where it's over 0.1 eV the lower, those comparisons leave out the other methods' values that involve this charge, as a film's means always do. They leave out those values in every method where HSE06's hole didn't stay at the defect, and r²SCAN's lies over 0.2 eV above one that spread or went elsewhere. A formation energy has the Fermi level at the same method's conduction edge, counts O from ½O₂ at rest, and has Kumagai and Oba's correction for a charge's images. A level (q/q′) is the Fermi level at which those charges' lowest forms tie. Unless they say otherwise, levels are counted from the same method's conduction edge in the perfect cell, with its atoms at rest, so a positive one is in the band. The valence edge is that cell's highest filled level, and a level under it means that the holes would rather be in the band. Two charges' forms may lie at different places, and what is calculated from both then includes the energy of that move. The edges are from a 2×2×2 mesh through Γ. Electrons that spread over more than a quarter of the atoms are the band's, and give no value. Atoms' charges and spins, lengths and harmonic wavenumbers are r²SCAN's, the last with all but the defect's own atoms held. A free energy adds the ideal gases, those atoms' modes and an O₂'s spin states, less the chosen O's three modes for each O of the film that those atoms include or replace, and no other change in the film's vibrations or edges. To see whether the glass itself had relaxed, each of r²SCAN's forms was undone and relaxed, which can miss a gain. A form one hop away wasn't, and may include one. It's the end of a hop that was recorded, and others may end lower. In, Ga and Zn count as bonded to O, F or N within 2.65, 2.35 and 2.5 Å, and to Cl within 0.35 more. Two anions are bonded within 2.1 Å, or 2.3 with Cl. A metal's count of O leaves out an added O₂. Its bond to O is broken or made if it passes that length by 0.15 Å on both sides. Coordinates are in Å from the middle of the defect's anions, or from the O that has most of a lone hole, as are a form's distances to the chosen site and to other forms. The film's change leaves out any atom that is added or taken out, with its bonds.", "film's_making": "The film is modelled by 8 cubic, periodic and stoichiometric cells of 171 atoms, with no surface and no hydrogen of their own. A learned potential cooled each from a melt, at 10 K/ps from 1,900 to 700 K, at no pressure. r²SCAN relaxed the cells to zero pressure, though a cube keeps a shear stress of about 1 GPa, and aged them: it put a vacancy (neutral, and +2) or a proton at each O, or a hydride beside each metal atom, relaxed, undid that and relaxed again, and kept any form that was over 0.04 eV lower with no O–O or metal–metal bond. A wider search can still find lower ones. A sputtered or ALD film isn't made so, and its structure may differ.", "known_errors": "At 30 sites of ten such defects in three compositions, r²SCAN's search was repeated with up to twice the starts and other random shakes. Of their 55 forms, 51 kept their energy within 0.05 eV. The other four differed by 0.3 to 0.5 eV (20 to 35% of r²SCAN's mean gap), two each way, so a search can miss a lower form. In cells four times as large, relaxed again in r²SCAN at the lower cutoff and with no new search, 55 formation energies moved by 0.13 eV, and 39 levels by 0.12 (root mean squares; both about 9% of that gap). Those of charged added O, of two holes and of two trapped electrons moved by up to 0.5. At the same structures, 16 r²SCAN levels differed in VASP by 0.04 eV, and 47 formation energies by 0.08 (root mean squares; 3 and 6% of that gap). From each method's conduction edge, 27 two-electron levels of added O, and of N, F or Cl in an O's place, lay on average 0.60 eV higher in r²SCAN than in the RPA with G₀W₀'s edge, and 0.42 higher in HSE06 (20 and 14% of G₀W₀'s gap). DD-PBE0's and HISS's differed from the RPA's by 2 and 4% of it (root mean squares).", "lab_check": "No energy or level of this defect in an amorphous film was compared with a measurement, so those and their trends with composition are unchecked. We found no sound measured energy of a peroxide of In, Ga or Zn. In crystals, the enthalpies of making Li₂O₂, SrO₂ and BaO₂ from their metals' oxides and O₂ were compared with measured ones, at 298 K and with r²SCAN's harmonic modes. HSE06's were too high by 0.29 eV for each added O (a root mean square; 49% of their size), which misses our bar of 0.2 eV, DD-PBE0's by 49%, HISS's by 41% and r²SCAN's by 27%. HSE06's changes between metals were off by 17% of the measured changes, within our bar of 50%. HSE06's gap of amorphous InGaZnO₄ is 21% under measured ones, and DD-PBE0's and HISS's are 8 to 9% over.", "cell": {"atoms": "In18 Ga36 Zn18 O99", "side_Å": 12.97, "film's_density_g/cm³": 5.66}, "site": "cell 4, site 90, an O that was chosen at random, apart from its cell's others", "cell's_gap_eV": {"r²SCAN": 1.41, "HSE06": 2.56, "DD-PBE0": 3.64, "HISS": 3.5, "HSE06, relaxed": 2.61}, "calculated_static_permittivity_in_the_correction": 12.2, "charges": [{"charge": "0", "starting_structures": "48", "it_is": "a peroxide ion", "bonds": ["O–O at 1.471 Å"], "its_anions": [{"atom": "O", "its_metals_(and_how_many_O_each_has)": "Zn at 2.08 Å (4 O), Ga at 2.17 Å (5 O), In at 2.22 Å (5 O)", "Bader_charge_e": -0.74}, {"atom": "O", "its_metals_(and_how_many_O_each_has)": "Ga at 2.12 Å (5 O), In at 2.18 Å (5 O)", "Bader_charge_e": -0.69}], "from_the_chosen_site_Å": 3.6, "film's_change": {"furthest_move": "O by 1.04 Å", "move_over_0.5_Å": "4 O, 1 In and 1 Zn", "bonds_broken": "3 In–O and 1 Zn–O", "bonds_made": "1 In–O and 2 Ga–O"}, "atoms_within_3.5_Å_xyz": "O 0.01 0.01 -0.74; O -0.01 -0.01 0.74; Zn 0.27 1.95 -1.45; In 1.78 -1.15 1.28; Ga -1.81 0.18 1.83; In -1.23 -1.60 -1.65; Ga 1.83 -0.40 -1.85; O -0.43 -2.92 -0.29; O 2.59 -1.40 -0.52; O 2.13 1.40 -1.65; O -2.80 1.04 0.58; O 0.44 -1.10 -3.01; O -2.83 -0.29 -1.68; O -2.29 -1.61 1.79; O -0.65 0.12 3.29; O 1.95 0.30 2.74; O -0.49 3.33 -0.41", "its_own_atoms'_wavenumbers_cm⁻¹": [895, 480, 439, 325, 292, 220], "formation_energy_eV": {"r²SCAN": 1.03, "HSE06": 1.17, "DD-PBE0": 1.15, "HISS": 1.06, "HSE06, relaxed": 1.16}, "to_add_for_a_free_energy_eV": {"against": "0.2 bar of O₂", "100 °C": 0.37}}, {"charge": "−1", "starting_structures": "8, of which 7 trapped their charge on other atoms", "its_anions": [{"atom": "O", "its_metals_(and_how_many_O_each_has)": "Ga at 1.86 Å (5 O), Ga at 1.98 Å (5 O), In at 2.39 Å (7 O)", "Bader_charge_e": -1.09, "spin": 0.39}], "atoms_with_at_least_0.1_of_the_hole's_spin": [{"atom": "O", "its_metals_(and_how_many_O_each_has)": "Ga at 1.84 Å (4 O), In at 2.28 Å (5 O), In at 2.52 Å (7 O)", "Bader_charge_e": -1.0, "spin": 0.51, "is_the_defect's_own_atom": false}, {"atom": "O", "its_metals_(and_how_many_O_each_has)": "Ga at 1.86 Å (5 O), Ga at 1.98 Å (5 O), In at 2.39 Å (7 O)", "Bader_charge_e": -1.09, "spin": 0.39, "from_the_first_Å": 2.21, "is_the_defect's_own_atom": true}], "from_the_chosen_site_Å": 6.25, "film's_change": {"furthest_move": "O by 0.86 Å", "move_over_0.5_Å": "3 O", "bonds_broken": "2 Ga–O", "bonds_made": "1 Ga–O"}, "atoms_within_3.5_Å_xyz": "O 0.00 0.00 0.00; Ga 1.24 -1.39 0.00; Ga -1.52 -0.84 0.94; O -0.14 0.56 -2.14; In 1.46 1.79 -0.63; O -0.09 -2.07 1.23; O -0.16 2.56 0.43; O 2.31 -0.15 -1.29; O -2.68 0.28 -0.22; Ga -1.91 0.13 -1.91; O -1.75 0.27 2.39; O 1.07 -2.64 -1.39; In -0.48 2.08 2.43; O 2.85 -1.36 0.98; In 1.32 -1.02 -2.88; O -2.07 -1.75 -1.95", "formation_energy_eV": {"r²SCAN": 0.26, "HSE06": 0.49, "DD-PBE0": 0.05, "HISS": 0.13, "HSE06, relaxed": 0.45}, "of_which_the_images'_correction_in_r²SCAN_eV": 0.08, "the_hole_as_it_relaxed_in_HSE06_directly,_with_that_method's_lengths_and_spins": {"its_anions": [{"atom": "O", "its_metals_(and_how_many_O_each_has)": "Ga at 1.98 Å (6 O), In at 2.31 Å (6 O), In at 2.32 Å (6 O), In at 2.37 Å (6 O)", "spin": 0.62}], "atoms_with_at_least_0.1_of_the_hole's_spin": [{"atom": "O", "its_metals_(and_how_many_O_each_has)": "Ga at 1.98 Å (6 O), In at 2.31 Å (6 O), In at 2.32 Å (6 O), In at 2.37 Å (6 O)", "spin": 0.62, "is_the_defect's_own_atom": true}, {"atom": "O", "its_metals_(and_how_many_O_each_has)": "Ga at 1.83 Å (4 O), In at 2.11 Å (6 O), In at 2.15 Å (6 O)", "spin": 0.21, "from_the_first_Å": 2.22, "is_the_defect's_own_atom": false}], "from_the_chosen_site_Å": 5.31, "from_the_other_charges'_forms_Å": {"0": 4.9, "−2": 0.2}, "film's_change": {"furthest_move": "O by 0.63 Å", "move_over_0.5_Å": "1 O", "bonds_broken": "1 Ga–O"}, "formation_energy_eV": {"HSE06, relaxed": 0.45}}}, {"charge": "−2", "starting_structures": "39", "it_is": "an oxide ion", "its_anions": [{"atom": "O", "its_metals_(and_how_many_O_each_has)": "Ga at 1.90 Å (6 O), In at 2.13 Å (6 O), In at 2.20 Å (6 O), In at 2.24 Å (6 O)", "Bader_charge_e": -1.32}], "from_the_chosen_site_Å": 5.3, "film's_change": {"furthest_move": "O by 0.67 Å", "move_over_0.5_Å": "2 O", "bonds_broken": "1 Ga–O and 1 Zn–O", "bonds_made": "1 Ga–O"}, "atoms_within_3.5_Å_xyz": "O 0.00 0.00 0.00; Ga 0.21 -1.51 -1.14; In 1.65 -0.16 1.34; In 0.70 1.45 -1.49; In -1.29 1.37 1.23; O -1.17 2.11 -0.74; O -1.12 -2.42 -0.10; O 0.14 0.63 2.61; O 1.98 -1.86 -0.13; O 2.48 1.08 -0.27; O 1.47 -0.49 -2.35; O -1.00 -0.56 -2.63; O -2.63 -0.38 1.45; Ga -2.71 -1.51 0.03; Zn -0.07 -3.08 1.33", "its_own_atoms'_wavenumbers_cm⁻¹": [568, 489, 421], "formation_energy_eV": {"r²SCAN": -1.19, "HSE06": -1.37, "DD-PBE0": -2.28, "HISS": -2.25, "HSE06, relaxed": -1.43}, "of_which_the_images'_correction_in_r²SCAN_eV": 0.4, "to_add_for_a_free_energy_eV": {"against": "0.2 bar of O₂", "100 °C": 0.4}}], "between_the_charges'_forms_in_r²SCAN_Å": {"0 and −1": 3.9, "0 and −2": 5.0, "−1 and −2": 1.5}, "levels_from_the_conduction_edge_eV": {"(0/−2)": {"r²SCAN": -1.11, "HSE06": -1.27, "DD-PBE0": -1.72, "HISS": -1.66, "HSE06, relaxed": -1.3}, "(0/−1)": {"r²SCAN": -0.77, "HSE06": -0.68, "DD-PBE0": -1.1, "HISS": -0.93, "HSE06, relaxed": -0.72}, "(−1/−2)": {"r²SCAN": -1.45, "HSE06": -1.85, "DD-PBE0": -2.33, "HISS": -2.39, "HSE06, relaxed": -1.88}}, "those_levels_over_the_valence_edge_eV": {"(0/−2)": {"r²SCAN": 0.3, "HSE06": 1.3, "DD-PBE0": 1.92, "HISS": 1.84, "HSE06, relaxed": 1.31}, "(0/−1)": {"r²SCAN": 0.64, "HSE06": 1.88, "DD-PBE0": 2.53, "HISS": 2.57, "HSE06, relaxed": 1.89}, "(−1/−2)": {"r²SCAN": -0.05, "HSE06": 0.71, "DD-PBE0": 1.3, "HISS": 1.11, "HSE06, relaxed": 0.73}}, "correlation_energy_U,_the_second_electron's_level_less_the_first's_eV": {"r²SCAN": -0.68, "HSE06": -1.17, "DD-PBE0": -1.23, "HISS": -1.46, "HSE06, relaxed": -1.16}, "stablest_of_these_charges_at_the_conduction_edge,_before_any_hop": {"r²SCAN": "−2", "HSE06": "−2", "DD-PBE0": "−2", "HISS": "−2", "HSE06, relaxed": "−2"}, "those_methods_agree_on_it": true, "notes": ["At charge −1, r²SCAN's search also reached a form that is 0.43 eV lower, but isn't counted, as it traps its charge on other atoms.", "In r²SCAN the level (−1/−2) is under the valence edge, so that charge's holes would rather be in the band."], "note_on_the_runs": "A run of rough relaxations has up to four, with the time of all and the steps of the longest.", "run_times": ["rough r²SCAN relaxations of a search, in our DFT code, 36 runs (171 to 172 atoms): 125 to 2,571 s each on 4 vCPUs (AMD EPYC, Intel Xeon).", "relaxations with a learned potential, and not DFT, 2 runs (172 atoms): 8 to 9 s each on one shared H100.", "r²SCAN relaxation and single point, in our DFT code, 3 runs (172 atoms): 301 to 442 s each on 8 vCPUs (AMD EPYC, Intel Xeon).", "single points in HSE06, DD-PBE0, HISS, with the search for lower states, in our DFT code, 3 runs (172 atoms): 44 to 128 s each on one H100.", "HSE06 relaxation and single point, in our DFT code, 4 runs (172 atoms): 28 to 75 s each on one H100.", "r²SCAN force constants by finite differences, in our DFT code, 3 runs (171 to 172 atoms): 280 to 942 s each on 8 vCPUs (AMD EPYC, Intel Xeon).", "the molecule O₂ in each method, in our DFT code (2 atoms): 88 s on one H200.", "rough r²SCAN relaxations of a search, in our DFT code (171 atoms): 12 s on one H200.", "r²SCAN relaxation and single point, in our DFT code (171 atoms): 13 s on one H200.", "single points in HSE06, DD-PBE0, HISS, with the search for lower states, in our DFT code (171 atoms): 73 s on one H200.", "HSE06 relaxation and single point, in our DFT code (171 atoms): 22 s on one H200.", "single points in r²SCAN, HSE06, DD-PBE0, HISS, with the search for lower states, in our DFT code (171 atoms): 143 s on one H200.", "single points in HSE06, with the search for lower states, in our DFT code (171 atoms): 35 s on one H200."]}